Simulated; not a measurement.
{"formula": "BaSb2S4", "space_group": "Cc", "property": "effective masses", "method": {"name": "r²SCAN+rVV10 without spin–orbit coupling or phonons, as the bare bands' conductivity masses, averaged over each edge's carriers at 300 K", "program": "The DFT code and BoltzTraP2 26.3.1", "known_error": "In our tests against HSE06 with spin–orbit coupling, r²SCAN's mean masses were 8% off for the electrons of 12 semiconductors and 13% off for the holes of nine, which were mostly too light."}, "notes": ["A carrier's mass is the harmonic mean over directions.", "The distance to the next band is the least at one k-point, among the states within 0.1 eV of the edge.", "Spin–orbit coupling on its heavy atoms can change the masses markedly.", "Coordinates of k are in the reciprocal axes of the conventional cell.", "The remaining notes are on the crystal's structure and ground state.", "The gap in r²SCAN+rVV10 is typically 20 to 30% too narrow, by our tests."], "structure": {"cell": {"a": 9.007, "b": 12.47, "c": 8.153, "beta": 122.48}, "sites": [["Ba", "4a", 0, 0.1253, 0], ["Sb", "4a", 0.0204, 0.4934, 0.2437], ["Sb", "4a", 0.3391, 0.2467, 0.8575], ["S", "4a", 0.1185, 0.2621, 0.3787], ["S", "4a", 0.2601, 0.0521, 0.7806], ["S", "4a", 0.2643, 0.4701, 0.0748], ["S", "4a", 0.4181, 0.1923, 0.1965]], "relaxed_in": "r²SCAN+rVV10", "starting_structure": "a calculated one from the Alexandria database"}, "values": {"electron_mass_mₑ": 0.91, "electron_masses_by_direction_mₑ": {"along b": 0.75, "at 12° from the normal to the bc plane": 0.89, "at 12° from c": 1.2}, "electron_density_of_states_mass_mₑ": 2.0, "effective_density_of_conduction_states_at_300_K_per_cm3": 7.3e+19, "conduction_bottom_at": "near k = (0.28, 0.39, −0.36)", "distance_to_the_next_conduction_band_eV": 0.2, "hole_mass_mₑ": 1.6, "hole_masses_by_direction_mₑ": {"at 4° from a": 1.1, "along b": 1.6, "at 4° from the normal to the ab plane": 2.8}, "hole_density_of_states_mass_mₑ": 3.0, "effective_density_of_valence_states_at_300_K_per_cm3": 1.3e+20, "valence_top_at": "zone-boundary point k = (0.5, 0.5, −0.5)", "distance_to_the_next_valence_band_eV": 0.06}, "ground_state": {"method": "r²SCAN+rVV10", "program": "dft", "energy_above_hull_meV_per_atom": 88, "magnetic_order": "none"}, "notes_on_the_results": {"notes": ["The remaining notes are on the crystal's structure and ground state.", "The crystal lies 88 meV per atom above another structure of this formula, a measured one (COD 1536099) in space group P2_1/c."]}, "run_times": {"this_property": ["r²SCAN+rVV10 single point with band energies, 5 runs (14 atoms, 3×3×3 k-mesh): from 9 s (bands at 48 k-points) to 39 s (bands at 320 k-points) on 16 vCPUs (AMD EPYC), summing to 2.3 min.", "r²SCAN+rVV10 single point with band energies (14 atoms, 3×3×3 k-mesh, bands at 1 k-point): 11 s on 4 vCPUs (AMD EPYC).", "BoltzTraP2, band interpolation and Boltzmann transport (14 atoms, 5 bands, 533 irreducible k-points): 5 s on 4 vCPUs (AMD EPYC).", "Together these used 38 vCPU-minutes."]}}